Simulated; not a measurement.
{"formula": "Y6Rh5Ga", "space_group": "Immm", "property": "optical response and colour of a metal", "method": {"name": "r²SCAN", "program": "dft", "known_error": "In our tests on 21 metals, its reflectance near 633 nm missed the measured one by 4 percentage points in the median, but by 19 to 28 in copper, TiN and AuAl₂, and in an earlier test by 38 in VN."}, "notes": ["The spectrum is that of independent particles, without local fields or spin–orbit coupling. The free electrons' damping isn't calculated, but taken as 0.1 eV. The transitions between bands are smeared by 0.1 eV, and their lifetimes, which would smooth peaks and dips, are left out.", "A reflectance is a flat surface's at normal incidence, and the colour is that of its mirror reflection in daylight. They and ε are means over polarisations. The film is free-standing and has that mean ε, and the sunlight is AM1.5G. The sphere is far smaller than the wavelength, and a value for a range is a mean over photon energy. The dip is the lowest clear local minimum from 390 to 750 nm, and its place is only rough.", "The lowest plasmon is taken as the first energy at which ε₁ rises through zero with an ε₂ under 2, or under 5 if that zero is sharp. The strongest peak of energy loss can lie far higher. Over 8 eV ε₁ often grazes zero, so the plasmon can be many eV wide, and another zero could have counted. Its energy hasn't been tested against measurement."], "structure": {"cell": {"a": 4.853, "b": 6.917, "c": 14.61}, "sites": [["Y", "4g", 0, 0.2418, 0], ["Y", "8l", 0, 0.2536, 0.3307], ["Rh", "2b", 0, 0.5, 0.5], ["Rh", "4i", 0, 0, 0.1676], ["Rh", "4j", 0.5, 0, 0.3349], ["Ga", "2c", 0.5, 0.5, 0]], "relaxed_in": "r²SCAN", "starting_structure": "a calculated one from the Alexandria database"}, "values": {"unscreened_plasma_energy_of_free_electrons_eV": 4.36, "least_unscreened_plasma_energy_over_polarisations_eV": 4.05, "polarisation_of_plasmon_and_onset": "along a", "lowest_plasmon_eV": 11.36, "interband_onset_eV": null, "reflectance_percent": {"450 nm": 37, "550 nm": 38, "633 nm": 55, "650 nm": 57}, "permittivity_at_633_nm": {"ε1": -4.8, "ε2": 8.5}, "dip_in_reflectance": {"wavelength_nm": 520, "reflectance_percent": 35}, "interband_ε2": {"0.5 eV": 83, "0.75 eV": 35, "1 eV": 25, "1.25 eV": 21, "1.5 eV": 14, "2 eV": 8.0, "3 eV": 9.4, "5 eV": 9.8}, "plasmonic_quality_−ε1/ε2_at_633_nm": 0.56, "colour_CIELAB": {"L*": 70, "a*": 11, "b*": 6, "C*": 13}, "sunlight_absorbed_by_an_opaque_piece_percent": 40, "daylight_through_a_10_nm_film_percent": 47, "width_of_hyperbolic_range_eV": 0.0, "absorption_of_a_small_sphere_in_water_um2_per_um3": {"400 to 700 nm": 23, "700 to 1350 nm": 6.3}, "mean_interband_ε2_from_800_to_2500_nm": 30}, "ground_state": {"method": "r²SCAN", "program": "dft", "energy_above_hull_meV_per_atom": 42, "magnetic_order": "none"}, "notes_on_the_results": {"notes": ["The free electrons' plasma energy is 4.36 eV (4.6 along a, 4.1 along b and 4.4 along c). The plasmon is given for light polarised along a, where the crystal conducts best. That polarisation's ε₁ first rises through zero at 2.26 eV, but with an ε₂ of 8.2 that is too damped to count as a plasmon. The lowest zero that is sharp, or has little loss, is the plasmon at 11.36 eV.", "Up to 8 eV, the mean ε₂ of the transitions between bands has a local peak of 12 at 4.2 eV. For light polarised along a, the ε₂ of the transitions between bands is already over 1 at 0.3 eV, the lowest energy that is looked at, so no onset is given. A clear window, in which it stays under 1 just above the plasmon, is looked for only where the plasmon lies under 5 eV.", "At 633 nm, depending on the polarisation, it reflects 52% along a, 57% along b and 56% along c, a contrast of 5 points.", "Between 0.5 and 5 eV, a small sphere of it in water absorbs with its most prominent peak at 2.14 eV, where its cross-section for each volume is 29 μm² per μm³ and ε is −2.0 + 6.9i for the polarisation that absorbs most. By 5 eV that cross-section has risen further, to 51. The sphere's plasmon needs ε₁ near −3.5 and a small ε₂.", "From 4.48 eV to 4.69 eV, ε₁ is negative for one polarisation and positive for another. But to count as hyperbolic it has to be larger in size than ε₂ in both, and no such range is 0.05 eV wide. Within that stretch it comes nearest at 4.62 eV, where ε is 0.69 + 11i along a, −0.65 + 11i along b and −0.10 + 11i along c."]}, "run_times": {"this_property": ["r²SCAN single point with independent-particle optics (12 atoms, 243 k-points, 210 bands, k·p interpolation between the k-points): 2.7 min on 4 vCPUs (Intel Xeon)."]}}